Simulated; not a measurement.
{"formula": "Sr2Rh4ZnSb3", "space_group": "P-4m2", "property": "electric field gradients and quadrupole couplings", "method": {"name": "r²SCAN", "program": "dft", "known_error": "In our tests on 74 crystals, 83 quadrupole couplings of various elements lay typically 10% from the measured ones, and within 25% four times in five, though small ones can be far off."}, "notes": ["The gradients are for atoms at rest. Vzz is the tensor's principal value of largest size. A coupling is the size of eQVzz/h, for the isotope's tabulated quadrupole moment Q (Stone, IAEA, INDC(NDS)-0833, 2021). A site's number counts its element's sites in the structure's order.", "Spin–orbit coupling is left out, which can move the gradients at and beside Sb. In our tests it moved some heavy elements' by next to nothing, and Bi's in Bi₂Se₃ by over half."], "caution": "Some of these results are doubtful; see the notes after them.", "structure": {"cell": {"a": 4.446, "c": 10.702}, "sites": [["Sr", "2g", 0, 0.5, 0.2559], ["Rh", "1a", 0, 0, 0], ["Rh", "1b", 0.5, 0.5, 0], ["Rh", "2g", 0, 0.5, 0.6237], ["Zn", "1c", 0.5, 0.5, 0.5], ["Sb", "1d", 0, 0, 0.5], ["Sb", "2g", 0, 0.5, 0.8663]], "relaxed_in": "r²SCAN", "starting_structure": "a calculated one from the Alexandria database"}, "values": {"sites": {"Sr": {"Vzz_1e21_V_per_m2": 0.95, "asymmetry": 0.87, "isotope": "87Sr", "quadrupole_coupling_size_MHz": 6.98, "highest_NQR_line_MHz": 1.09}, "Rh1": {"Vzz_1e21_V_per_m2": -2.59, "asymmetry": 0.0}, "Rh2": {"Vzz_1e21_V_per_m2": -1.08, "asymmetry": 0.0}, "Rh3": {"Vzz_1e21_V_per_m2": 7.33, "asymmetry": 0.43}, "Zn": {"Vzz_1e21_V_per_m2": 2.16, "asymmetry": 0.0, "isotope": "67Zn", "quadrupole_coupling_size_MHz": 6.38, "highest_NQR_line_MHz": 1.91}, "Sb1": {"Vzz_1e21_V_per_m2": -9.25, "asymmetry": 0.0, "Vzz_axis": "along c", "isotope": "121Sb", "quadrupole_coupling_size_MHz": 121, "highest_NQR_line_MHz": 36.4}, "Sb2": {"Vzz_1e21_V_per_m2": -6.28, "asymmetry": 0.44, "Vzz_axis": "along c (towards a neighbouring Rh)", "isotope": "121Sb", "quadrupole_coupling_size_MHz": 82.4, "highest_NQR_line_MHz": 23.9}}}, "ground_state": {"method": "r²SCAN", "program": "dft", "energy_above_hull_meV_per_atom": 2, "magnetic_order": "none"}, "notes_on_the_results": {"notes": ["By Löwdin's projections, Sb1's p orbital along the axis of Vzz holds 1.21 electrons, and the two across it 1.18 each on average; Sb2's p orbital along the axis of Vzz holds 1.14 electrons, and the two across it 1.13 each on average. These counts move charge from anions to cations, so they compare only between sites with like neighbours, and to about 0.03 electron. In our tests an imbalance of under 0.2 electron followed the gradient poorly.", "At Sr, Rh1, Rh2, Rh3 and Zn, a coarser mesh of k-points may change the gradient by up to a quarter, or by 0.04 × 10²¹ V/m² where it is small.", "Where the asymmetry is near 1, Vzz's sign and axis say little."]}, "run_times": {"this_property": ["r²SCAN single point with electric field gradients (10 atoms, 1,960 k-points): 36 s on 16 vCPUs (AMD EPYC).", "r²SCAN single point with electric field gradients (10 atoms, 864 k-points): 67 s on 4 vCPUs (AMD EPYC).", "r²SCAN single point (10 atoms, 432 k-points): 44 s on 4 vCPUs (AMD EPYC).", "Together these used 17 vCPU-minutes."]}}